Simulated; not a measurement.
{"formula": "NaNbO3", "space_group": "R-3", "property": "refractive index and optical absorption", "method": {"name": "r²SCAN by independent particles, moved to HSE06's gap, without excitons, local fields, phonons or spin–orbit coupling", "program": "dft", "known_error": "In our tests on 54 crystals with direct gaps over 1.2 eV, it missed the refractive index measured below the gap by 3% on average, while Abbe numbers were about a quarter too high, and absorption near the edge was often only half the measured."}, "notes": ["The onsets share the error of HSE06's gap. In our tests on 35 oxides of early transition metals to which it gave over 4 eV, HSE06's gap was always wider than the measured one, mostly an edge of absorption, by 1.0 eV on average.", "Coordinates of k are in the reciprocal axes of the conventional cell.", "The remaining notes are on the crystal's structure and ground state.", "In a wide-gap oxide of Ti, V, Nb, Ta, Mo or W, the gap in r²SCAN is typically 0 to 15% below the measured edge of absorption, by our tests."], "values": {"refractive_index_at_long_wavelengths": 1.96, "electronic_permittivity": 3.86, "refractive_index_at_589_nm": 2.01, "refractive_index_at_589_nm_by_polarisation": {"across c": 2.08, "along c": 1.86}, "birefringence_at_long_wavelengths": 0.2, "birefringence_at_589_nm": 0.22, "abbe_number": 32, "onset_of_direct_absorption_at_1_per_μm_eV": 5.7, "onset_above_band_gap_eV": 0.04, "onset_of_direct_absorption_at_10_per_μm_eV": 5.94, "direct_absorption_at_589_nm_per_μm": 0, "efficiency_of_an_ideal_solar_cell_0.5_μm_thick_by_direct_absorption_percent": 0.0}, "structure": {"cell": {"a": 5.342, "c": 15.54}, "sites": [["Na", "6c", 0, 0, 0.1421], ["Nb", "6c", 0, 0, 0.3518], ["O", "18f", 0.0109, 0.3964, 0.9278]], "relaxed_in": "r²SCAN", "starting_structure": "a measured one from the Crystallography Open Database"}, "ground_state": {"method": "r²SCAN", "program": "dft", "energy_above_hull_meV_per_atom": 0, "magnetic_order": "none"}, "notes_on_the_results": {"notes": ["Every transition is moved up by 1.09 eV, which makes the least direct gap 5.67 eV, as in HSE06. That is also its band gap, to within 0.02 eV.", "The transition across r²SCAN's least direct gap, at the zone-boundary point k = (0, 0.5, 1), is forbidden or nearly so: its Kane energy 2|p|²/m is under 0.01 eV. The first transition at that point whose mean Kane energy is 1 eV or more lies 0.42 eV higher.", "The polarisations' onsets lie close together: their spread, from where one reaches 1 per μm to where all do, is 0.08 eV.", "Up to 13 eV, the mean ε₂, smoothed, has peaks of 7.1 at 6.2 eV, 6.9 at 7.0 eV and 6.9 at 10.6 eV."]}, "run_times": {"this_property": ["HSE06 single point with band energies (10 atoms, 50 k-points, bands at 4 k-points): 12 s on 16 vCPUs (AMD EPYC).", "r²SCAN single point with independent-particle optics, 2 runs (10 atoms, 162 k-points): 7 s (1 k-point for the optics, 29 empty bands) and 8.3 min (39 empty bands) on 4 vCPUs (AMD EPYC).", "Together these used 37 vCPU-minutes."]}}